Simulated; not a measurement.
{"material": "amorphous SiO₂/largely crystalline HfO₂ with an oxide layer of 75% La and 25% Tc", "family": "dipole layers between amorphous silica and largely crystalline hafnia", "design": {"dopant": "La", "codopant": "Tc", "share": 25}, "added_cations_1e14_per_cm2": {"La": 5.44, "Tc": 1.81}, "method": "Learned potentials made this structure. NEP89 quenched the two films, and PET-MAD relaxed them, and then, with every mass set to 25 u, melted the middle of the stack at 5000 K, held it at 3200 K for 4.5 ps, cooled it to 1400 K in 9 ps and then to 100 K, and relaxed it. r²SCAN at 500 eV (PAW, Γ point, dipole correction) then relaxed it for up to 12 steps, towards 0.12 eV/Å. Atoms tagged 0 stayed where the potentials put them, and those tagged 2 moved as one body. The undoped stacks' and crystalline oxides' values were calculated beforehand in the DFT code, with the same PAW files. A threshold shift is the vacuum step of a blank, which is the same stack with a layer of HfO₂, less this stack's. In trials with Tc alone, no chain of bonds joined the silica to the hafnia in 8 of 11 cells. The shift of such a cell is that of two separate faces with the oxide between them, and not of a bonded gate stack.", "check_against_measurements": "This method missed its check: for six elements, differences between mean shifts were 0.32 V off, where 0.25 was allowed and predicting no change gives 0.44. That supports a large change's direction, and not its size. The other quantities are unchecked. No measured shift was compared for Tc.", "limits": "There is no silicon channel, gate metal or fixed charge, and the layer was put at the interface by hand. The potentials have no explicit long-range electrostatics. PET-MAD's energies favour large dipoles more than r²SCAN's do, so it probably exaggerates differences between layers. The slab's free faces can set its gap. The melt's height is fixed by an assumed volume for each oxide, which the added thickness mostly repeats.", "note": "This is one small glass. Its step scatters from glass to glass by 0.6 to 1.2 V, depending on the layer, so only the mean of many is a prediction. A state's shares are as the DFT code divides it among the atoms, and another division would give other shares.", "zero_of_the_shifts": "The blank only adds HfO₂ to HfO₂, which should shift nothing, yet its vacuum step lies 0.26 ± 0.05 V from that of the stack with no layer, for an unknown cause. So the zero of these shifts is unsure by about that much, and those from the blank were mostly more negative than the measured ones.", "threshold_shift_of_all_cells_V": {"mean": -0.511, "standard_error": 0.071, "cells": 113, "mean_from_the_stack_with_no_layer": -0.247}, "r2SCAN": {"vacuum_step_hafnia_less_silica_eV": -1.292, "slab_gap_eV": 1.473, "highest_filled_state_shares": {"O": 0.95, "Si": 0.04, "Hf": 0.0, "La": 0.01, "Tc": 0.0}, "lowest_empty_state_shares": {"O": 0.5, "Si": 0.01, "Hf": 0.01, "La": 0.01, "Tc": 0.48}, "threshold_shift_V": -0.252, "largest_force_left_eV_per_angstrom": 0.117, "dopants": {"La": {"effective_coordination_number": 5.77, "oxygen_bond_angstrom": 2.421, "share_of_its_oxygens_on_Si": 0.3, "share_of_its_oxygens_on_Hf": 0.63}, "Tc": {"effective_coordination_number": 4.03, "oxygen_bond_angstrom": 1.727, "share_of_its_oxygens_on_Si": 0.12, "share_of_its_oxygens_on_Hf": 0.25}}, "Si_O_Si_bridges": 41, "oxygens_on_one_Si": 14, "O_O_bonds": 0}, "structure_from_the_learned_potentials": {"cell_angstrom": [10.5, 10.5, 30.0], "elements": "O Si Si Si O O O Si O O O O O O O Si O O Si Si O O Si O O Si O O Si O Si O Si O Si O O O Si O O O O O Si Si O O O Si O O O O Si O O Si O O O O O Si O Si O Si Si Si O O O O O Hf O Hf O O Hf Hf Hf Hf Hf O O O Hf O O O O Hf O Hf O O O O O O O O O O O O O Hf O Hf Hf O Hf Hf O O O O Hf Hf O O O Hf O O Hf O Hf Hf Hf O O O Hf O O O O Hf O O La O O La O O O La La La O O O O O O Tc Tc La O O O O O", "tags": "111010100110101011000100100011101000011111101111011010101000010100111010111121111111212121222221221212221222122122211111211122211122221122122121111111111111111111111111", "positions_angstrom": [[8.76, 8.547, 13.128], [6.613, 9.582, 10.292], [3.616, 3.192, 15.784], [6.634, 8.382, 7.34], [6.205, 1.859, 12.174], [3.826, 2.789, 8.654], [8.036, 10.014, 10.879], [9.465, 2.589, 8.107], [0.504, 2.255, 7.643], [2.154, 3.572, 16.456], [1.788, 6.269, 12.371], [0.215, 10.23, 7.601], [2.796, 8.319, 13.636], [9.564, 5.928, 5.92], [5.602, 0.334, 10.214], [0.152, 10.073, 5.965], [1.824, 0.967, 12.561], [7.633, 3.947, 11.084], [8.408, 1.641, 5.67], [4.251, 2.934, 7.115], [5.741, 6.997, 7.341], [4.56, 10.449, 12.707], [5.97, 5.375, 7.262], [7.142, 5.053, 6.198], [6.308, 6.222, 10.859], [5.689, 0.572, 5.932], [8.088, 7.968, 6.796], [10.138, 7.206, 8.23], [1.278, 0.046, 11.374], [1.057, 6.163, 9.966], [6.402, 4.736, 10.314], [8.391, 1.663, 7.305], [3.73, 3.219, 10.218], [6.766, 9.087, 8.782], [2.854, 0.858, 5.978], [1.548, 0.157, 5.306], [4.211, 0.313, 5.262], [1.285, 0.72, 9.842], [10.079, 6.776, 9.737], [6.659, 4.043, 13.907], [5.042, 4.0, 10.714], [9.768, 9.488, 15.95], [2.461, 4.101, 10.705], [4.683, 4.481, 6.815], [9.152, 9.161, 11.692], [2.557, 7.788, 12.141], [1.325, 8.071, 21.187], [9.446, 2.725, 9.735], [3.076, 2.492, 6.053], [9.2, 4.082, 10.616], [9.069, 5.527, 9.904], [6.43, 4.784, 8.698], [9.655, 7.939, 10.738], [9.149, 4.119, 7.711], [5.379, 7.19, 11.752], [2.651, 0.53, 7.588], [3.843, 7.29, 11.269], [9.586, 7.378, 6.697], [9.504, 0.503, 5.272], [8.792, 3.213, 5.272], [6.974, 1.133, 5.082], [3.742, 1.87, 11.067], [6.045, 9.573, 6.427], [4.931, 0.923, 11.554], [5.433, 1.809, 6.969], [8.686, 4.574, 6.217], [10.254, 10.3, 11.834], [0.602, 10.32, 16.311], [1.397, 5.201, 11.2], [1.196, 0.878, 8.222], [4.176, 1.804, 16.421], [10.424, 8.464, 5.8], [9.99, 5.314, 19.036], [7.603, 8.244, 16.654], [6.956, 5.113, 18.982], [6.542, 8.915, 20.802], [10.129, 1.18, 23.103], [3.202, 3.75, 20.819], [2.699, 10.412, 19.551], [0.227, 6.88, 15.033], [0.527, 4.21, 17.395], [5.924, 5.848, 14.937], [9.907, 9.107, 20.832], [6.606, 3.788, 20.611], [6.629, 4.959, 24.491], [3.038, 7.528, 19.294], [4.881, 8.911, 24.856], [4.795, 9.15, 17.783], [4.881, 7.543, 23.386], [10.004, 7.858, 19.253], [3.125, 3.709, 22.906], [6.629, 6.427, 23.097], [10.133, 3.708, 22.909], [10.129, 4.958, 24.494], [3.127, 1.18, 23.1], [10.098, 3.906, 20.77], [4.876, 3.662, 24.856], [1.382, 8.908, 24.857], [4.74, 4.898, 20.322], [10.128, 6.428, 23.101], [4.868, 2.562, 21.284], [1.381, 3.661, 24.868], [1.378, 0.851, 24.918], [8.379, 0.854, 24.917], [1.338, 2.544, 21.246], [8.376, 6.106, 24.915], [6.636, 3.707, 22.908], [4.88, 0.852, 24.91], [1.527, 5.101, 20.646], [4.88, 2.293, 23.385], [6.637, 8.956, 22.902], [1.383, 1.355, 19.399], [1.378, 7.543, 23.383], [1.378, 6.104, 24.915], [8.38, 7.545, 23.383], [9.089, 7.851, 14.957], [8.394, 5.071, 21.081], [1.592, 5.981, 17.609], [10.454, 2.894, 18.94], [6.773, 7.737, 19.196], [10.129, 10.205, 24.489], [3.318, 8.912, 20.73], [10.496, 0.387, 20.398], [6.827, 0.184, 17.372], [3.131, 6.428, 23.101], [6.632, 10.208, 24.487], [10.131, 8.957, 22.902], [8.515, 2.571, 21.093], [8.337, 6.423, 19.609], [8.105, 10.069, 20.299], [1.378, 2.296, 23.392], [8.381, 2.297, 23.39], [3.128, 10.204, 24.487], [8.384, 3.662, 24.867], [2.94, 2.706, 19.131], [10.006, 3.786, 15.873], [3.128, 4.957, 24.492], [6.633, 1.179, 23.098], [5.039, 10.125, 20.485], [4.881, 6.105, 24.918], [8.383, 8.911, 24.859], [1.198, 6.689, 19.45], [3.128, 8.956, 22.901], [4.89, 7.689, 21.3], [4.99, 6.356, 18.521], [6.621, 2.426, 19.166], [4.602, 4.508, 15.909], [8.579, 1.249, 18.854], [5.37, 6.694, 13.281], [7.017, 1.504, 14.81], [0.913, 0.963, 15.195], [2.324, 7.202, 15.624], [4.744, 1.164, 18.656], [0.786, 2.884, 14.096], [8.356, 7.711, 21.309], [0.418, 0.596, 17.738], [1.941, 9.369, 16.262], [8.891, 2.459, 13.088], [0.024, 4.3, 11.63], [5.654, 9.63, 15.129], [7.226, 2.481, 13.475], [6.153, 9.188, 16.683], [3.198, 0.259, 14.44], [6.08, 8.584, 11.425], [1.903, 9.008, 11.271], [7.777, 6.323, 15.089], [3.17, 2.821, 14.258], [5.168, 7.159, 16.23]]}, "structure_after_r2SCAN": {"cell_angstrom": [10.5, 10.5, 30.0], "elements": "O Si Si Si O O O Si O O O O O O O Si O O Si Si O O Si O O Si O O Si O Si O Si O Si O O O Si O O O O O Si Si O O O Si O O O O Si O O Si O O O O O Si O Si O Si Si Si O O O O O Hf O Hf O O Hf Hf Hf Hf Hf O O O Hf O O O O Hf O Hf O O O O O O O O O O O O O Hf O Hf Hf O Hf Hf O O O O Hf Hf O O O Hf O O Hf O Hf Hf Hf O O O Hf O O O O Hf O O La O O La O O O La La La O O O O O O Tc Tc La O O O O O", "tags": "111010100110101011000100100011101000011111101111011010101000010100111010111121111111212121222221221212221222122122211111211122211122221122122121111111111111111111111111", "positions_angstrom": [[8.662, 8.48, 13.114], [6.576, 9.572, 10.29], [3.484, 3.139, 15.744], [6.634, 8.382, 7.34], [6.17, 1.844, 12.151], [3.826, 2.789, 8.654], [7.989, 9.992, 10.906], [9.465, 2.589, 8.107], [0.504, 2.255, 7.643], [1.993, 3.541, 16.338], [1.74, 6.216, 12.372], [0.215, 10.23, 7.601], [2.75, 8.238, 13.663], [9.564, 5.928, 5.92], [5.57, 0.328, 10.2], [0.152, 10.073, 5.965], [1.784, 0.919, 12.524], [7.602, 3.916, 11.081], [8.408, 1.641, 5.67], [4.251, 2.934, 7.115], [5.741, 6.997, 7.341], [4.522, 10.433, 12.697], [5.97, 5.375, 7.262], [7.142, 5.053, 6.198], [6.32, 6.208, 10.883], [5.689, 0.572, 5.932], [8.088, 7.968, 6.796], [10.138, 7.206, 8.23], [1.247, -0.024, 11.357], [1.016, 6.133, 9.966], [6.383, 4.731, 10.312], [8.391, 1.663, 7.305], [3.712, 3.221, 10.214], [6.766, 9.087, 8.782], [2.854, 0.858, 5.978], [1.548, 0.157, 5.306], [4.211, 0.313, 5.262], [1.263, 0.672, 9.836], [10.043, 6.748, 9.727], [6.602, 3.962, 13.932], [5.007, 4.024, 10.714], [9.64, 9.392, 15.929], [2.418, 4.077, 10.676], [4.683, 4.481, 6.815], [9.093, 9.103, 11.696], [2.528, 7.722, 12.162], [1.076, 7.91, 21.166], [9.424, 2.703, 9.731], [3.076, 2.492, 6.053], [9.165, 4.056, 10.608], [9.038, 5.495, 9.888], [6.43, 4.784, 8.698], [9.588, 7.889, 10.733], [9.149, 4.119, 7.711], [5.371, 7.163, 11.77], [2.651, 0.53, 7.588], [3.822, 7.196, 11.319], [9.586, 7.378, 6.697], [9.504, 0.503, 5.272], [8.792, 3.213, 5.272], [6.974, 1.133, 5.082], [3.717, 1.875, 11.063], [6.045, 9.573, 6.427], [4.881, 0.9, 11.539], [5.433, 1.809, 6.969], [8.686, 4.574, 6.217], [10.233, 10.203, 11.834], [0.455, 10.259, 16.261], [1.354, 5.163, 11.191], [1.196, 0.878, 8.222], [3.999, 1.754, 16.419], [10.424, 8.464, 5.8], [9.769, 5.169, 19.017], [7.433, 8.225, 16.542], [6.711, 4.968, 18.972], [6.306, 8.754, 20.773], [9.881, 1.013, 23.074], [2.952, 3.604, 20.795], [2.466, 10.292, 19.576], [0.1, 6.827, 14.984], [0.378, 4.048, 17.412], [5.852, 5.768, 14.952], [9.654, 8.951, 20.811], [6.359, 3.637, 20.592], [6.381, 4.792, 24.462], [2.785, 7.391, 19.28], [4.632, 8.744, 24.827], [4.527, 8.975, 17.772], [4.632, 7.376, 23.356], [9.763, 7.716, 19.224], [2.877, 3.541, 22.876], [6.381, 6.26, 23.068], [9.884, 3.541, 22.879], [9.88, 4.79, 24.465], [2.879, 1.012, 23.071], [9.847, 3.754, 20.757], [4.628, 3.495, 24.827], [1.134, 8.74, 24.828], [4.495, 4.745, 20.314], [9.88, 6.26, 23.072], [4.606, 2.394, 21.238], [1.133, 3.494, 24.839], [1.13, 0.683, 24.889], [8.131, 0.687, 24.888], [1.101, 2.378, 21.227], [8.127, 5.938, 24.886], [6.388, 3.539, 22.879], [4.632, 0.685, 24.881], [1.282, 4.947, 20.635], [4.632, 2.126, 23.355], [6.388, 8.789, 22.873], [1.144, 1.212, 19.395], [1.13, 7.375, 23.353], [1.13, 5.937, 24.886], [8.132, 7.377, 23.354], [8.941, 7.766, 14.941], [8.156, 4.925, 21.06], [1.379, 5.853, 17.604], [10.196, 2.748, 18.945], [6.566, 7.609, 19.13], [9.881, 10.037, 24.459], [3.082, 8.765, 20.713], [10.238, 0.217, 20.334], [6.548, 0.034, 17.451], [2.883, 6.261, 23.072], [6.383, 10.041, 24.458], [9.883, 8.79, 22.872], [8.268, 2.417, 21.077], [8.106, 6.266, 19.574], [7.861, 9.919, 20.31], [1.13, 2.128, 23.363], [8.133, 2.13, 23.36], [2.88, 10.037, 24.458], [8.136, 3.495, 24.837], [2.658, 2.61, 19.072], [9.848, 3.706, 15.893], [2.88, 4.79, 24.463], [6.385, 1.012, 23.068], [4.807, 9.958, 20.462], [4.633, 5.937, 24.889], [8.134, 8.744, 24.829], [0.953, 6.55, 19.446], [2.88, 8.789, 22.871], [4.653, 7.521, 21.253], [4.751, 6.237, 18.538], [6.391, 2.293, 19.153], [4.481, 4.443, 15.883], [8.34, 1.093, 18.844], [5.41, 6.693, 13.307], [6.938, 1.396, 14.786], [0.762, 0.888, 15.132], [2.151, 7.154, 15.676], [4.496, 1.038, 18.669], [0.684, 2.848, 14.106], [8.11, 7.542, 21.274], [0.248, 0.546, 17.677], [1.812, 9.336, 16.249], [8.832, 2.396, 13.092], [-0.018, 4.27, 11.627], [5.399, 9.575, 15.164], [7.169, 2.409, 13.484], [5.909, 9.049, 16.687], [3.088, 0.203, 14.414], [6.001, 8.575, 11.397], [1.897, 8.942, 11.272], [7.702, 6.178, 15.155], [3.084, 2.762, 14.209], [5.092, 7.077, 16.251]]}, "run_times": ["melt and quench of 2 cells with the learned potential PET-MAD, 64 runs (168 atoms): 2,134 to 11,784 s each on 4 vCPUs (AMD EPYC, Intel Xeon).", "r²SCAN relaxation, 128 runs (168 atoms): 155 to 1,141 s each on 16 vCPUs (AMD EPYC, Intel Xeon).", "HSE06 single point, 4 runs (168 atoms): 984 to 2,833 s each on 16 vCPUs (AMD EPYC, Intel Xeon)."]}